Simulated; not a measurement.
{"formula": "Ti3Pt2Zn2", "space_group": "Cmmm", "property": "a calculation that gave no result", "of": {"calculation": "magnetocrystalline anisotropy", "settings": {"functional": "r2SCAN", "self-consistent": false}}, "method": {"name": "magnetocrystalline anisotropy, for the crystal as relaxed in r²SCAN", "program": "dft"}, "notes": ["The remaining notes are on the crystal's structure and ground state.", "r²SCAN can give a metal moments that are too large, or that the real one lacks, and can choose the wrong order."], "structure": {"cell": {"a": 4.047, "b": 18.523, "c": 2.819}, "sites": [["Ti", "2a", 0, 0, 0], ["Ti", "4i", 0, 0.1473, 0], ["Pt", "4j", 0, 0.4241, 0.5], ["Zn", "4j", 0, 0.2841, 0.5]], "relaxed_in": "r²SCAN", "starting_structure": "a calculated one from the Alexandria database"}, "ground_state": {"method": "r²SCAN", "program": "dft", "energy_above_hull_meV_per_atom": 64, "magnetic_order": "antiferromagnetic"}, "notes_on_the_results": {"notes": ["The anisotropy is not settled, since the spins' response to spin–orbit coupling could not be solved."]}, "run_times": {"this_calculation": ["r²SCAN single point with force-theorem magnetic anisotropy, stopped by an error (14 atoms, 200 k-points, spin-polarised): 42 s on 16 vCPUs (AMD EPYC)."]}}